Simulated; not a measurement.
{"formula": "ScAl3", "space_group": "Pm-3m", "property": "dilute substitutional solute", "of": {"solute": "Cu"}, "method": {"name": "r²SCAN supercell, relaxed in a fixed cell and corrected for its strain", "program": "dft", "known_error": "In pure non-magnetic metals, plain r²SCAN missed 22 measured heats of solution by 0.13 eV on average and up to 0.5, 32 changes of volume by 0.6 Å³ and up to 3.8, with transition metals' the worst, and 18 bindings with a vacancy by 0.07 eV and up to 0.2, and all three heats at saturation were 0.3 to 0.7 eV too high; no compound was checked."}, "notes": ["One atom of Cu took the place of one of Al or Sc in a supercell of 48 atoms that repeats every 10.0 Å, and the atoms were relaxed in the fixed cell. Each of two unlike sites was calculated.", "No site between the atoms was calculated. Each relaxation kept its starting symmetry, so a lower form with less would have been missed. Zero-point motion and the entropy of vibrations are left out."], "caution": "The crystal's structure or ground state is in some doubt; see the notes after the results.", "structure": {"cell": {"a": 4.086}, "sites": [["Sc", "1a", 0, 0, 0], ["Al", "3c", 0, 0.5, 0.5]], "relaxed_in": "r²SCAN", "starting_structure": "a calculated one from the Materials Project"}, "values": {"replaces": "Al", "heat_of_solution_from_its_element_eV": -0.24, "chemical_potential_of_the_replaced_atom_for_that_heat_from_its_element_eV": -0.33, "heat_of_solution_at_saturation_eV": 0.08, "change_of_volume_Å3_per_solute_atom": -3.7, "strongest_binding_with_a_neighbouring_vacancy_that_is_not_rare_at_that_chemical_potential_eV": -0.21, "that_vacancy_is_of": "Al"}, "ground_state": {"method": "r²SCAN", "program": "dft", "energy_above_hull_meV_per_atom": 0, "magnetic_order": "none"}, "notes_on_the_results": {"notes": ["Its heat of solution on Al is −0.24 eV, counted from fcc Cu (space group Fm-3m), so dissolving it gives off heat. That is for the growth of the host that favours the solute most, with a chemical potential, counted from the element at 0 K, of −0.33 eV for Al, in equilibrium with solid ScAl₂ from the Materials Project. It would be 0.77 eV on Sc, in the growth that favours each. So those differences aren't site preferences. In a growth in which the host is poorest in Al, the Cu prefers the site of Al to that of Sc by 2.00 eV. In a growth in which the host is poorest in Sc, the Cu prefers the site of Al to that of Sc by 0.67 eV. At saturation the heat on Al is 0.08 eV, with chemical potentials, counted from the elements at 0 K, of −0.32 eV for Cu and −0.33 eV for Al, in equilibrium with solid ScCuAl₂ from Alexandria. That heat depends on how stable solid ScCuAl₂ really is, for which only a predicted structure was used. The higher that is, the less dissolves.", "Relaxing moves the nearest atoms: 4 Sc by 0.03 Å outwards on average; 8 Al by 0.07 Å inwards on average. By the cell's stress and the host's bulk modulus, each atom of Cu would shrink the crystal by 3.7 Å³, or 21% of a mean atom's volume. The Cu has next to no moment.", "Its binding energy with a vacancy of Al at 2.89 Å is −0.21 eV, so they repel. There the Cu, which is on Al, moves 0.11 Å away from the empty site. With other neighbours it is −0.02 eV for Sc at 2.89 Å. Each is counted from the solute and the vacancy in cells of their own, with every cell corrected for its strain. A lone vacancy takes 1.19 eV on Al and 1.53 eV on Sc, in the growth for which the heat of solution is given. A kind that takes over 0.3 eV more than the cheapest is rare, and its binding doesn't count.", "The remaining notes are on the crystal's structure and ground state.", "Learned potentials relaxed some other structures of this formula and put them higher, and DFT didn't calculate them, so one may still be lower."]}, "run_times": {"this_property": ["Choice of a supercell: 2 s on 16 vCPUs (Intel Xeon).", "r²SCAN single point, 3 runs (4 atoms, 2,304 k-points): 13 to 18 s each on 4 vCPUs (AMD EPYC), summing to 48 s.", "r²SCAN single point, 14 runs: from 25 s (47 atoms, 3×3×3 k-mesh, spin-polarised) to 2.6 min (47 atoms, 192 k-points) on 16 vCPUs (AMD EPYC), summing to 15 min.", "r²SCAN relaxation in a fixed cell, 12 runs (3×3×3 k-mesh): from 12 s (48 atoms, 3 steps) to 42 s (47 atoms, 5 steps) on 16 vCPUs (AMD EPYC), summing to 4.5 min.", "Together these used 5.2 vCPU-hours.", "Its runs, timed or not, include those on the perfect crystal, but not any shared ones behind its elements' energies and its competing phases."]}}